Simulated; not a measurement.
{"material": "Si₀.₇₁₈₇₅Ge₀.₂₈₁₂₅/Si₀.₅₃₁₂₅Ge₀.₄₆₈₇₅ on Si₀.₅Ge₀.₅(001)", "family": "junctions of silicon, germanium and tin", "design": {"substrate": "Si0.5Ge0.5", "face": "001", "first": "Si0.71875Ge0.28125", "second": "Si0.53125Ge0.46875"}, "junction": "Si₀.₇₁₈₇₅Ge₀.₂₈₁₂₅/Si₀.₅₃₁₂₅Ge₀.₄₆₈₇₅ on Si₀.₅Ge₀.₅(001)", "substrate": "Si0.5Ge0.5", "face": "001", "method": "VASP. Each layer is strained to the substrate's lattice and relaxed in r²SCAN+rVV10. Its band edges are HSE06's, plus the shift that spin–orbit coupling gives the valence edge in r²SCAN. A superlattice of the two, relaxed in r²SCAN, lines them up. An alloy's conduction edge is the centre of its lowest unfolded valley. Its valence edge comes from the centre of its cell's three top levels, split again by the standard three-band formula, with its parents' calculated splitting under this strain and the cell's own strength of spin–orbit coupling.", "check_against_measurements": {"summary": "Against 19 measured junctions on (001), the barrier for holes missed by 0.10 eV on average, which passed narrowly. Most were measured by only one laboratory each, 17 have pure silicon as one side, and only three differ in tin, by up to 10%. The four barriers for electrons all join silicon to alloys with at most 35% germanium, so those in germanium-rich or tin alloys are unchecked, as are junctions of germanium with its tin alloys, the (110) face and the gaps.", "properties": {"barrier for holes": {"bar": "met", "least_change_taken_as_resolved": "0.2 eV"}, "barrier for electrons": {"bar": "missed, with only four measured junctions against the six needed, though those were 0.05 eV off on average", "least_change_taken_as_resolved": "0.2 eV"}}}, "limits": "The atoms are at rest and the interfaces abrupt. Each layer is taken as coherent and uniform, whether or not it could be grown so. This method's gaps are mostly too small, by up to about 0.3 eV in cubic III–V compounds, 0.5 in cubic II–VI ones and 0.9 in ZnO, so it can close a narrow gap that is really open. Against the centre of the top levels in cells of 256 atoms, in r²SCAN without spin–orbit coupling, an alloy's valence edge was mostly within 0.04 eV, but up to 0.12 too low in alloys of very unlike anions, whose highest, partly localised level lay up to 0.18 above it. The small cell also mixes the valleys, so the conduction edge can lie 0.3 eV above the cell's lowest level, and is then uncertain by about 0.1.", "definition": "A barrier is the step in energy that a carrier meets in passing from the first layer into the second, as the mean of the superlattice's two interfaces. For electrons it is the second layer's conduction edge less the first's, and for holes the first layer's valence edge less the second's.", "barriers_eV": {"HSE06": {"electrons": 0.181, "holes": -0.076}, "HSE06 with spin–orbit coupling": {"electrons": 0.181, "holes": -0.108}}, "alignment_as_calculated": "of type II, with electrons in the first layer and holes in the second, whose edges lie 0.77 eV apart, though its smaller barrier is near enough to zero for the method's error to change the type", "first_layer": {"material": "Si0.71875Ge0.28125", "cell": "one special quasirandom structure of 32 atoms", "unstrained_a_by_Vegards_law_A": 5.493, "mean_strain_in_plane_percent": 0.87, "strain_along_growth_axis_percent": -0.89, "mean_tensile_stress_in_plane_GPa": 1.7, "mean_bond_lengths_A": {"Ge–Ge": 2.432, "Si–Ge": 2.403, "Si–Si": 2.365}, "band_gap_eV": {"HSE06": 0.902, "HSE06 with spin–orbit coupling": 0.883}, "HSE06_valleys_above_conduction_edge_eV": {"Δ": [0.18, 0.18, 0.0], "X": [0.29, 0.26, 0.13], "L": [0.78, 0.77, 0.77, 0.78], "Γ": [2.09]}, "splitting_of_top_two_valence_bands_from_its_parents_under_this_strain_eV": 0.09, "small_cells_own_highest_level_above_the_valence_edge_eV": 0.003, "structure_before_relaxing": {"cell_A": [[7.836, 0.0, 0.0], [0.0, 7.836, 0.0], [0.0, 0.0, 10.897]], "symbols": ["Si", "Si", "Si", "Si", "Ge", "Si", "Si", "Ge", "Si", "Si", "Si", "Si", "Si", "Ge", "Si", "Si", "Ge", "Si", "Si", "Si", "Ge", "Ge", "Ge", "Si", "Si", "Si", "Ge", "Si", "Si", "Si", "Ge", "Si"], "positions_A": [[0.0, 0.0, 0.681], [1.959, 0.0, 2.043], [1.959, 1.959, 3.405], [0.0, 1.959, 4.767], [0.0, 0.0, 6.129], [1.959, 0.0, 7.491], [1.959, 1.959, 8.853], [0.0, 1.959, 10.215], [0.0, 3.918, 0.681], [1.959, 3.918, 2.043], [1.959, 5.877, 3.405], [0.0, 5.877, 4.767], [0.0, 3.918, 6.129], [1.959, 3.918, 7.491], [1.959, 5.877, 8.853], [0.0, 5.877, 10.215], [3.918, 0.0, 0.681], [5.877, 0.0, 2.043], [5.877, 1.959, 3.405], [3.918, 1.959, 4.767], [3.918, 0.0, 6.129], [5.877, 0.0, 7.491], [5.877, 1.959, 8.853], [3.918, 1.959, 10.215], [3.918, 3.918, 0.681], [5.877, 3.918, 2.043], [5.877, 5.877, 3.405], [3.918, 5.877, 4.767], [3.918, 3.918, 6.129], [5.877, 3.918, 7.491], [5.877, 5.877, 8.853], [3.918, 5.877, 10.215]]}, "structure_after_relaxing": {"cell_A": [[7.836, 0.0, 0.0], [0.0, 7.836, 0.0], [0.0, 0.0, 10.888]], "symbols": ["Si", "Si", "Si", "Si", "Ge", "Si", "Si", "Ge", "Si", "Si", "Si", "Si", "Si", "Ge", "Si", "Si", "Ge", "Si", "Si", "Si", "Ge", "Ge", "Ge", "Si", "Si", "Si", "Ge", "Si", "Si", "Si", "Ge", "Si"], "positions_A": [[0.006, -0.021, 0.713], [1.937, -0.003, 2.079], [1.955, 1.974, 3.393], [0.004, 1.988, 4.733], [0.038, 0.004, 6.1], [1.964, -0.0, 7.527], [1.98, 1.946, 8.851], [0.03, 1.962, 10.239], [0.014, 3.938, 0.71], [1.961, 3.921, 2.047], [1.959, 5.862, 3.399], [0.028, 5.848, 4.754], [-0.012, 3.915, 6.099], [1.96, 3.918, 7.48], [1.957, 5.89, 8.874], [0.025, 5.873, 10.245], [3.91, 0.004, 0.693], [5.898, 0.02, 2.047], [5.881, 1.966, 3.39], [3.914, 1.984, 4.727], [3.881, -0.001, 6.093], [5.873, -0.005, 7.48], [5.854, 1.996, 8.85], [3.889, 1.987, 10.218], [3.902, 3.916, 0.69], [5.874, 3.898, 2.015], [5.878, 5.87, 3.396], [3.891, 5.852, 4.747], [3.931, 3.919, 6.092], [5.877, 3.923, 7.433], [5.88, 5.839, 8.873], [3.893, 5.85, 10.224]]}}, "second_layer": {"material": "Si0.53125Ge0.46875", "cell": "one special quasirandom structure of 32 atoms", "unstrained_a_by_Vegards_law_A": 5.534, "mean_strain_in_plane_percent": 0.13, "strain_along_growth_axis_percent": -0.35, "mean_tensile_stress_in_plane_GPa": 0.5, "mean_bond_lengths_A": {"Ge–Ge": 2.438, "Si–Ge": 2.398, "Si–Si": 2.36}, "band_gap_eV": {"HSE06": 1.006, "HSE06 with spin–orbit coupling": 0.955}, "HSE06_valleys_above_conduction_edge_eV": {"Δ": [0.08, 0.08, 0.0], "X": [0.2, 0.21, 0.13], "L": [0.5, 0.52, 0.52, 0.51], "Γ": [1.58]}, "splitting_of_top_two_valence_bands_from_its_parents_under_this_strain_eV": 0.011, "small_cells_own_highest_level_above_the_valence_edge_eV": -0.0, "structure_before_relaxing": {"cell_A": [[7.836, 0.0, 0.0], [0.0, 7.836, 0.0], [0.0, 0.0, 11.055]], "symbols": ["Ge", "Si", "Si", "Ge", "Ge", "Si", "Ge", "Si", "Ge", "Si", "Si", "Si", "Si", "Si", "Ge", "Ge", "Si", "Ge", "Si", "Si", "Si", "Ge", "Ge", "Ge", "Si", "Ge", "Si", "Ge", "Si", "Ge", "Ge", "Si"], "positions_A": [[0.0, 0.0, 0.691], [1.959, 0.0, 2.073], [1.959, 1.959, 3.455], [0.0, 1.959, 4.836], [0.0, 0.0, 6.218], [1.959, 0.0, 7.6], [1.959, 1.959, 8.982], [0.0, 1.959, 10.364], [0.0, 3.918, 0.691], [1.959, 3.918, 2.073], [1.959, 5.877, 3.455], [0.0, 5.877, 4.836], [0.0, 3.918, 6.218], [1.959, 3.918, 7.6], [1.959, 5.877, 8.982], [0.0, 5.877, 10.364], [3.918, 0.0, 0.691], [5.877, 0.0, 2.073], [5.877, 1.959, 3.455], [3.918, 1.959, 4.836], [3.918, 0.0, 6.218], [5.877, 0.0, 7.6], [5.877, 1.959, 8.982], [3.918, 1.959, 10.364], [3.918, 3.918, 0.691], [5.877, 3.918, 2.073], [5.877, 5.877, 3.455], [3.918, 5.877, 4.836], [3.918, 3.918, 6.218], [5.877, 3.918, 7.6], [5.877, 5.877, 8.982], [3.918, 5.877, 10.364]]}, "structure_after_relaxing": {"cell_A": [[7.836, 0.0, 0.0], [0.0, 7.836, 0.0], [0.0, 0.0, 11.029]], "symbols": ["Ge", "Si", "Si", "Ge", "Ge", "Si", "Ge", "Si", "Ge", "Si", "Si", "Si", "Si", "Si", "Ge", "Ge", "Si", "Ge", "Si", "Si", "Si", "Ge", "Ge", "Ge", "Si", "Ge", "Si", "Ge", "Si", "Ge", "Ge", "Si"], "positions_A": [[0.031, 0.03, 0.712], [1.985, -0.001, 2.1], [1.999, 1.962, 3.426], [0.015, 1.985, 4.791], [0.03, -0.03, 6.18], [1.987, 0.001, 7.555], [1.94, 1.963, 8.926], [0.017, 1.959, 10.34], [0.031, 3.889, 0.712], [1.989, 3.918, 2.094], [1.943, 5.873, 3.427], [0.015, 5.851, 4.792], [0.029, 3.946, 6.18], [1.963, 3.918, 7.534], [2.002, 5.874, 8.926], [0.017, 5.878, 10.338], [3.888, -0.028, 0.713], [5.851, -0.001, 2.102], [5.839, 1.962, 3.478], [3.904, 1.96, 4.825], [3.889, 0.028, 6.182], [5.847, 0.001, 7.557], [5.895, 1.964, 8.985], [3.9, 1.963, 10.388], [3.888, 3.946, 0.712], [5.846, 3.918, 2.095], [5.893, 5.872, 3.478], [3.903, 5.877, 4.827], [3.89, 3.891, 6.182], [5.873, 3.918, 7.536], [5.835, 5.873, 8.985], [3.9, 5.874, 10.388]]}}, "superlattice_before_relaxing": {"cell_A": [[7.836, 0.0, 0.0], [0.0, 7.836, 0.0], [0.0, 0.0, 32.876]], "symbols": ["Si", "Si", "Si", "Si", "Ge", "Si", "Si", "Ge", "Si", "Si", "Si", "Si", "Si", "Ge", "Si", "Si", "Ge", "Si", "Si", "Si", "Ge", "Ge", "Ge", "Si", "Si", "Si", "Ge", "Si", "Si", "Si", "Ge", "Si", "Si", "Si", "Si", "Si", "Si", "Si", "Si", "Si", "Ge", "Si", "Si", "Si", "Si", "Si", "Ge", "Si", "Ge", "Si", "Si", "Ge", "Ge", "Si", "Ge", "Si", "Ge", "Si", "Si", "Si", "Si", "Si", "Ge", "Ge", "Si", "Ge", "Si", "Si", "Si", "Ge", "Ge", "Ge", "Si", "Ge", "Si", "Ge", "Si", "Ge", "Ge", "Si", "Ge", "Si", "Si", "Ge", "Ge", "Si", "Si", "Si", "Si", "Ge", "Si", "Si", "Si", "Ge", "Si", "Ge"], "positions_A": [[0.006, 7.815, 0.713], [1.937, 7.833, 2.079], [1.955, 1.974, 3.393], [0.004, 1.988, 4.733], [0.038, 0.004, 6.1], [1.964, 0.0, 7.527], [1.98, 1.946, 8.851], [0.03, 1.962, 10.239], [0.014, 3.938, 0.71], [1.961, 3.921, 2.047], [1.959, 5.862, 3.399], [0.028, 5.848, 4.754], [7.824, 3.915, 6.099], [1.96, 3.918, 7.48], [1.957, 5.89, 8.874], [0.025, 5.873, 10.245], [3.91, 0.004, 0.693], [5.898, 0.02, 2.047], [5.881, 1.966, 3.39], [3.914, 1.984, 4.727], [3.881, 7.836, 6.093], [5.873, 7.831, 7.48], [5.854, 1.996, 8.85], [3.889, 1.987, 10.218], [3.902, 3.916, 0.69], [5.874, 3.898, 2.015], [5.878, 5.87, 3.396], [3.891, 5.852, 4.747], [3.931, 3.919, 6.092], [5.877, 3.923, 7.433], [5.88, 5.839, 8.873], [3.893, 5.85, 10.224], [0.006, 7.815, 11.601], [1.937, 7.833, 12.967], [1.955, 1.974, 14.281], [0.004, 1.988, 15.621], [0.014, 3.938, 11.598], [1.961, 3.921, 12.935], [1.959, 5.862, 14.287], [0.028, 5.848, 15.642], [3.91, 0.004, 11.581], [5.898, 0.02, 12.935], [5.881, 1.966, 14.278], [3.914, 1.984, 15.615], [3.902, 3.916, 11.578], [5.874, 3.898, 12.903], [5.878, 5.87, 14.284], [3.891, 5.852, 15.635], [0.031, 0.03, 17.045], [1.985, 7.835, 18.432], [1.999, 1.962, 19.758], [0.015, 1.985, 21.124], [0.03, 7.807, 22.512], [1.987, 0.001, 23.887], [1.94, 1.963, 25.258], [0.017, 1.959, 26.672], [0.031, 3.889, 17.044], [1.989, 3.918, 18.426], [1.943, 5.873, 19.759], [0.015, 5.851, 21.124], [0.029, 3.946, 22.512], [1.963, 3.918, 23.866], [2.002, 5.874, 25.258], [0.017, 5.878, 26.67], [3.888, 7.808, 17.046], [5.851, 7.835, 18.434], [5.839, 1.962, 19.81], [3.904, 1.96, 21.157], [3.889, 0.028, 22.514], [5.847, 0.001, 23.889], [5.895, 1.964, 25.318], [3.9, 1.963, 26.721], [3.888, 3.946, 17.044], [5.846, 3.918, 18.428], [5.893, 5.872, 19.811], [3.903, 5.877, 21.159], [3.89, 3.891, 22.514], [5.873, 3.918, 23.868], [5.835, 5.873, 25.317], [3.9, 5.874, 26.72], [0.031, 0.03, 28.074], [1.985, 7.835, 29.461], [1.999, 1.962, 30.788], [0.015, 1.985, 32.153], [0.031, 3.889, 28.073], [1.989, 3.918, 29.456], [1.943, 5.873, 30.788], [0.015, 5.851, 32.154], [3.888, 7.808, 28.075], [5.851, 7.835, 29.463], [5.839, 1.962, 30.839], [3.904, 1.96, 32.186], [3.888, 3.946, 28.073], [5.846, 3.918, 29.457], [5.893, 5.872, 30.84], [3.903, 5.877, 32.188]]}, "superlattice_after_relaxing": {"cell_A": [[7.836, 0.0, 0.0], [0.0, 7.836, 0.0], [0.0, 0.0, 32.876]], "symbols": ["Si", "Si", "Si", "Si", "Ge", "Si", "Si", "Ge", "Si", "Si", "Si", "Si", "Si", "Ge", "Si", "Si", "Ge", "Si", "Si", "Si", "Ge", "Ge", "Ge", "Si", "Si", "Si", "Ge", "Si", "Si", "Si", "Ge", "Si", "Si", "Si", "Si", "Si", "Si", "Si", "Si", "Si", "Ge", "Si", "Si", "Si", "Si", "Si", "Ge", "Si", "Ge", "Si", "Si", "Ge", "Ge", "Si", "Ge", "Si", "Ge", "Si", "Si", "Si", "Si", "Si", "Ge", "Ge", "Si", "Ge", "Si", "Si", "Si", "Ge", "Ge", "Ge", "Si", "Ge", "Si", "Ge", "Si", "Ge", "Ge", "Si", "Ge", "Si", "Si", "Ge", "Ge", "Si", "Si", "Si", "Si", "Ge", "Si", "Si", "Si", "Ge", "Si", "Ge"], "positions_A": [[0.01, 7.82, 0.691], [1.931, 7.837, 2.073], [1.948, 1.978, 3.387], [0.006, 1.99, 4.738], [0.04, 0.001, 6.101], [1.964, -0.001, 7.534], [1.979, 1.947, 8.86], [0.029, 1.965, 10.255], [0.006, 3.934, 0.674], [1.955, 3.915, 2.021], [1.956, 5.857, 3.382], [0.03, 5.846, 4.749], [7.825, 3.917, 6.101], [1.96, 3.919, 7.485], [1.956, 5.889, 8.884], [0.024, 5.87, 10.261], [3.909, 0.029, 0.705], [5.907, 0.026, 2.04], [5.889, 1.966, 3.391], [3.913, 1.985, 4.719], [3.877, 7.835, 6.089], [5.872, 7.83, 7.483], [5.854, 1.999, 8.856], [3.888, 1.99, 10.227], [3.914, 3.891, 0.689], [5.883, 3.891, 2.009], [5.881, 5.87, 3.387], [3.889, 5.85, 4.736], [3.93, 3.919, 6.089], [5.877, 3.923, 7.433], [5.88, 5.835, 8.881], [3.893, 5.847, 10.233], [0.003, 7.814, 11.616], [1.942, 7.831, 12.97], [1.963, 1.958, 14.298], [0.003, 1.963, 15.618], [0.015, 3.939, 11.627], [1.966, 3.922, 12.967], [1.965, 5.877, 14.31], [0.027, 5.872, 15.653], [3.912, 0.002, 11.584], [5.891, 0.019, 12.951], [5.87, 1.962, 14.299], [3.911, 1.954, 15.66], [3.9, 3.916, 11.595], [5.867, 3.898, 12.928], [5.868, 5.873, 14.312], [3.887, 5.881, 15.686], [0.026, 0.011, 17.011], [1.983, 7.842, 18.404], [1.995, 1.962, 19.741], [0.015, 1.986, 21.112], [0.031, 7.803, 22.5], [1.989, 0.001, 23.879], [1.942, 1.964, 25.253], [0.019, 1.959, 26.67], [0.027, 3.907, 17.02], [1.992, 3.91, 18.398], [1.95, 5.872, 19.729], [0.017, 5.85, 21.099], [0.03, 3.949, 22.498], [1.964, 3.919, 23.856], [2.004, 5.874, 25.253], [0.018, 5.88, 26.668], [3.892, 7.838, 17.018], [5.851, 7.836, 18.415], [5.843, 1.963, 19.793], [3.904, 1.96, 21.139], [3.888, 0.03, 22.501], [5.845, 0.001, 23.882], [5.895, 1.965, 25.315], [3.899, 1.966, 26.727], [3.89, 3.916, 17.004], [5.841, 3.916, 18.406], [5.888, 5.872, 19.791], [3.902, 5.877, 21.144], [3.889, 3.89, 22.5], [5.873, 3.92, 23.858], [5.833, 5.873, 25.315], [3.899, 5.872, 26.724], [0.034, 0.031, 28.078], [1.987, 7.834, 29.474], [1.996, 1.962, 30.801], [0.014, 1.956, 32.177], [0.034, 3.889, 28.07], [1.979, 3.922, 29.472], [1.935, 5.876, 30.814], [0.008, 5.881, 32.2], [3.886, 7.807, 28.08], [5.85, 7.836, 29.466], [5.845, 1.96, 30.846], [3.908, 1.982, 32.185], [3.887, 3.949, 28.091], [5.858, 3.92, 29.466], [5.905, 5.877, 30.848], [3.914, 5.854, 32.185]]}, "run_times": ["r²SCAN+rVV10 relaxation of a strained layer in VASP, 2 runs (32 atoms): 987 to 1,886 s each on 16 vCPUs (AMD EPYC, Intel Xeon).", "r²SCAN and HSE06 levels of a strained layer in VASP, 2 runs (32 atoms): 775 to 1,821 s each on 16 vCPUs (AMD EPYC, Intel Xeon).", "r²SCAN levels of a strained layer, without and with spin–orbit coupling, in VASP, 2 runs (32 atoms): 412 to 638 s each on 16 vCPUs (Intel Xeon).", "r²SCAN relaxation of the superlattice in VASP (96 atoms): 947 s on 60 vCPUs (Intel Xeon)."]}